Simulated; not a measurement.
{"formula": "La2ONBr", "space_group": "C2/m", "property": "refractive index and optical absorption", "method": {"name": "r²SCAN by independent particles, moved to HSE06's gap, without excitons, local fields, phonons or spin–orbit coupling", "program": "dft", "known_error": "In our tests on 54 crystals with direct gaps over 1.2 eV, it missed the refractive index measured below the gap by 3% on average, while Abbe numbers were about a quarter too high, and absorption near the edge was often only half the measured."}, "notes": ["r²SCAN misplaces the f levels of La, so the transitions from or to them are unreliable.", "The onsets share the error of HSE06's gap. In our tests on 150 semiconductors to which it gave 1 to 4 eV, HSE06 missed the measured gap by 0.3 eV on average, and was up to about 1 eV too narrow in ionic ones.", "Coordinates of k are in the reciprocal axes of the conventional cell.", "The remaining notes are on the crystal's structure and ground state.", "The gap in r²SCAN is typically 20 to 30% too narrow, by our tests."], "caution": "The crystal's structure or ground state is in some doubt; see the notes after the results.", "structure": {"cell": {"a": 13.461, "b": 4.115, "c": 10.165, "beta": 125.03}, "sites": [["La", "4i", 0.0465, 0, 0.2957], ["La", "4i", 0.3339, 0, 0.943], ["O", "4i", 0.4445, 0, 0.8092], ["N", "4i", 0.1406, 0, 0.9201], ["Br", "4i", 0.3319, 0, 0.3835]], "relaxed_in": "r²SCAN", "starting_structure": "a calculated one from the Alexandria database"}, "values": {"refractive_index_at_long_wavelengths": 2.14, "electronic_permittivity": 4.58, "refractive_index_at_589_nm": 2.22, "refractive_index_at_589_nm_by_polarisation": {"at 18° from c": 2.12, "along b": 2.25, "at 53° from a": 2.28}, "birefringence_at_long_wavelengths": 0.15, "birefringence_at_589_nm": 0.162, "abbe_number": 20, "onset_of_direct_absorption_at_1_per_μm_eV": 3.36, "onset_above_band_gap_eV": 0.29, "onset_of_direct_absorption_at_10_per_μm_eV": 4.18, "direct_absorption_at_589_nm_per_μm": 0, "efficiency_of_an_ideal_solar_cell_0.5_μm_thick_by_direct_absorption_percent": 1.4}, "ground_state": {"method": "r²SCAN", "program": "dft", "energy_above_hull_meV_per_atom": 21, "magnetic_order": "none"}, "notes_on_the_results": {"notes": ["Every transition is moved up by 0.71 eV, which makes the least direct gap 3.34 eV, as in HSE06. The band gap in HSE06 is 3.07 eV, and without phonons nothing is absorbed between the two.", "The transition across r²SCAN's least direct gap, at a point near k = (0.41, 0.44, −0.06), is weak: its Kane energy 2|p|²/m is 0.06 eV, as a mean over polarisations. The first transition at that point whose mean Kane energy is 1 eV or more lies 2.38 eV higher.", "Some polarisation reaches 1 per μm at 3.34 eV, and at 3.85 eV all of them do, a spread of 0.51 eV. The first polarisation lies nearly perpendicular to the bc plane and the last nearly perpendicular to the ab plane, 67° apart.", "Up to 10 eV, the mean ε₂, smoothed by 0.1 eV, has peaks of 5.2 at 5.7 eV and 7.0 at 7.6 eV.", "Sunlight (AM1.5G) offers 1.5 mA/cm² above the band gap of 3.07 eV, of which a film 500 nm thick on a mirror, with no reflection at its front, absorbs 0.6 by direct transitions. With only the radiative loss of a perfect absorber with that gap, a film's efficiency would be 1.4%.", "The remaining notes are on the crystal's structure and ground state.", "The crystal lies 21 meV per atom above another structure of this formula, one built by analogy with a form of La₂ONI, in space group C2/m too but with its atoms arranged differently."]}, "run_times": {"this_property": ["HSE06 single point with band energies (10 atoms, 54 k-points, bands at 8 k-points): 16 s on 16 vCPUs (AMD EPYC).", "r²SCAN single point with independent-particle optics (10 atoms, 81 k-points, 132 bands, k·p interpolation between the k-points): 53 s on 4 vCPUs (AMD EPYC).", "r²SCAN single point with independent-particle optics (10 atoms, 81 k-points, 1 k-point for the optics, 68 empty bands): 21 s on 4 vCPUs (Intel Xeon).", "Together these used 9.2 vCPU-minutes."]}}